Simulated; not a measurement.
{"formula": "Ba4ZrRu3O12", "space_group": "R-3m", "property": "magnetic ground state among collinear orders", "method": {"name": "r²SCAN", "program": "dft", "known_error": "On insulators without a U in our tests, it told rightly whether a magnet has a net moment or is an antiferromagnet in 124 of 135, missed measured ordered moments by 0.4 μB on average, and gave an order to 9 of 22 that really have none."}, "notes": ["The moments are spins alone, and a site's is that within a sphere whose radius is about 0.4 of its atom's shortest bond. That holds only a third to three quarters of a 4d or 5d ion's spin.", "A label such as Ru2 counts that element's sites, in the structure's order."], "caution": "Some of these results are doubtful; see the notes after them.", "structure": {"cell": {"a": 5.809, "c": 28.89}, "sites": [["Ba", "6c", 0, 0, 0.129], ["Ba", "6c", 0, 0, 0.2865], ["Zr", "3a", 0, 0, 0], ["Ru", "3b", 0, 0, 0.5], ["Ru", "6c", 0, 0, 0.4127], ["O", "18h", 0.1553, 0.8447, 0.4556], ["O", "18h", 0.1633, 0.8367, 0.6256]], "relaxed_in": "r²SCAN", "starting_structure": "a calculated one from the Materials Project"}, "values": {"magnetic_order": "antiferromagnetic", "kind_of_order_is_decided_in_this_method": false, "net_moment_μB_per_formula_unit": 0.0, "site_moments_μB": {"Ru2": [1.11, -1.11], "O1": [0.1, -0.1], "O2": [0.07, -0.07]}, "list_of_orders": [{"order": "the ground state's order (spins opposed in all of the Ru2–Ru2 pairs at 5.02 Å and 1/3 at 5.68 Å)", "energy_meV_per_magnetic_atom": -35}, {"order": "spins opposed in all of the Ru2–Ru2 pairs at 5.02 Å and all at 5.68 Å", "energy_meV_per_magnetic_atom": -28}, {"order": "spins opposed in none of the Ru2–Ru2 pairs at 5.02 Å and 2/3 at 5.68 Å", "energy_meV_per_magnetic_atom": -1.1}, {"order": "spins opposed in none of the Ru2–Ru2 pairs at 5.02 Å and 2/3 at 5.68 Å (0.9 μB on Ru)", "energy_meV_per_magnetic_atom": -1.1}, {"order": "parallel spins", "energy_meV_per_magnetic_atom": 0}]}, "ground_state": {"method": "r²SCAN", "program": "dft", "energy_above_hull_meV_per_atom": 0}, "notes_on_the_results": {"notes": ["By their coarse meshes of k-points, the list's energies can be several meV off.", "The magnetic order is undecided, since the states that were compared may fill their orbitals differently. The values are for the one that ends lowest. Spins are opposed in all of the Ru2–Ru2 pairs at 5.04 Å and in 1/3 at 5.68 Å. The spins form alternating (102) layers, 1.6 Å apart.", "This is the lowest state found from 13 collinear starts. The list's distances and energies, per magnetic atom, are from rougher runs with fewer k-points, on the structure relaxed from parallel spins. With the two compared states relaxed and with the full k-points, this state lies 39 meV per magnetic atom below parallel spins. The list leaves out further states, from +9.4 up. In the list, the state at 0 is a metal. The atoms that count as magnetic here are 2/3 of the Ru.", "This order drops a symmetry axis through the Ru ions, whose partly filled d level can then take a filling of its orbitals that parallel spins may have missed. So its difference from parallel spins may not be a coupling of the spins, and the order is in doubt.", "Without a U, the gap in r²SCAN of a compound with moments on an open d shell can be several times too narrow.", "The ground state leaves out spin–orbit coupling, which is strong on Ru, and can change or remove the moments, and with them the order and any gap."]}}